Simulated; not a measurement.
{"formula": "BiCuOSe", "space_group": "P4/nmm", "property": "relaxed structure and ground state", "method": {"name": "optB86b-vdW", "program": "VASP 6.6.1", "in_general": "The crystal is relaxed with density functional theory in VASP, a plane-wave PAW code, using optB86b-vdW, a nonlocal van der Waals functional, with spin. DFT starts from a learned potential's guess (PET-MAD or PET-OMat) where that lies near the starting structure, and from the starting structure too where the guess goes far. A few collinear magnetic orders are tried wherever a moment survives, and the relaxation keeps the starting symmetry unless such an order lowers it. All this is at 0 K, for perfectly ordered crystals, without zero-point energy, spin–orbit coupling or a Hubbard U. VASP gives the energies, forces and stresses, and our own optimiser moves the atoms and the cell, with the stress corrected for the finite cutoff.", "caveats": ["Spin–orbit coupling, which is left out, may narrow or close this gap. In our tests on 266 insulators with bismuth, pooled over methods from PBE and r²SCAN to hybrids and G₀W₀, it took 0.45 eV off the gap in the median, and up to 1.7."]}, "structure": {"origin_choice": 2, "cell": {"a": 3.929, "c": 8.993}, "sites": [["Bi", "2c", 0.25, 0.25, 0.3591], ["Cu", "2a", 0.75, 0.25, 0], ["O", "2b", 0.75, 0.25, 0.5], ["Se", "2c", 0.25, 0.25, 0.8249]], "relaxed_in": "optB86b-vdW", "starting_structure": "a calculated one from the Materials Project", "before_relaxation": {"space_group": "P4/nmm", "origin_choice": 2, "cell": {"a": 3.95, "c": 9.068}, "sites": [["Bi", "2c", 0.25, 0.25, 0.3602], ["Cu", "2a", 0.75, 0.25, 0], ["O", "2b", 0.75, 0.25, 0.5], ["Se", "2c", 0.25, 0.25, 0.8272]]}}, "values": {"volume_Å3_per_atom": 17.35, "density_g_per_cm3": 8.79, "formation_energy_eV_per_atom": -0.721, "band_gap_eV": 0.31, "least_direct_gap_eV": 0.39, "magnetic_order": "none"}, "notes_on_the_results": {"notes": ["Relaxed BiCuOSe: space group P4/nmm, 8 atoms in the primitive cell, 17.35 Å³ per atom, 8.79 g/cm³", "Neighbours: Bi has 4 O at 2.34 Å and 4 Se at 3.23 Å. Cu has 4 Se at 2.52 Å and 4 Cu at 2.78 Å [CuSe₄ tetrahedron, angles 103 to 113°]. O has 4 Bi at 2.34 Å. Se has 4 Cu at 2.52 Å and 4 Bi at 3.23 Å. The shortest Bi–Bi distance is 3.76 Å and Bi–Cu 3.78 Å.", "The strongest bonds, judged by their lengths, form layers, but the longer bonds between those, of which the shortest is Bi–Se at 3.23 Å, add up to enough for the network to count as three-dimensional.", "Formation energy: −0.721 eV per atom, from rhombohedral Bi (space group R-3m), fcc Cu (space group Fm-3m), O₂ molecules and trigonal Se (space group P3_121).", "Magnetism: no moments survive from a start with parallel spins.", "Band gap (optB86b-vdW): 0.31 eV, indirect, from a point near k = (0.19, 0.18, 0) to Z. The least direct gap is 0.39 eV, at Z. Spin–orbit coupling, which is left out, may narrow or close this gap. In our tests on 266 insulators with bismuth, pooled over methods from PBE and r²SCAN to hybrids and G₀W₀, it took 0.45 eV off the gap in the median, and up to 1.7. Here k is in the reciprocal axes of the conventional cell."]}, "run_times": {"this_calculation": ["VASP, optB86b-vdW single point, 2 runs (8 atoms): 39 s (32 k-points, spin-polarised, light settings) and 57 s (144 k-points) on 16 vCPUs (AMD EPYC).", "The learned potential PET-OMat, finite-difference Hessian to precondition DFT's relaxation, 2 runs (8 atoms): 7 to 8 s each on 4 vCPUs (Intel Xeon).", "VASP, optB86b-vdW relaxation, 2 runs (8 atoms): 87 s (72 k-points, 4 steps) and 2.3 min (144 k-points, 3 steps) on 16 vCPUs.", "VASP, optB86b-vdW single point with band energies (8 atoms, 144 k-points, bands at 154 k-points): 2.0 min on 16 vCPUs (AMD EPYC).", "Together these used 2.0 vCPU-hours."]}}